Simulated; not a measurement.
{"formula": "YCo2P2", "space_group": "P-3m1", "property": "Bader charges", "method": {"name": "r²SCAN, with Bader's analysis of the density", "program": "our DFT code", "known_error": "In our tests on over 100 crystals, our DFT code's and VASP's mean charges of an element differed by 0.01 e in the median, and by about 0.3 e at most, in perchlorates, where our DFT code's match a calculation with all the electrons."}, "notes": ["A Bader charge is not an oxidation state: in a salt it's usually smaller, and in an alloy it also counts how the atoms share the space.", "Our own script averages the atoms' charges, and gives any maximum of the density on a bond between two like atoms of a non-metal or metalloid to those atoms.", "Electrons between the atoms, as in an electride, count as an atom's unless the density has a maximum there.", "The remaining notes are on the crystal's structure and ground state.", "r²SCAN puts the magnetic metals Cr, Fe and Co too low in energy beside many of their compounds, so one that has been made can seem unstable, most of all where that element is among its competing phases."], "values": {"mean_charges_e": {"Y": 1.72, "Co": 0.07, "P": -0.92}, "mean_basin_volumes_Å3": {"Y": 14.4, "Co": 12.3, "P": 18.5}}, "structure": {"cell": {"a": 3.716, "c": 6.356}, "sites": [["Y", "1a", 0, 0, 0], ["Co", "2d", "1/3", "2/3", 0.3679], ["P", "2d", "1/3", "2/3", 0.7098]], "relaxed_in": "r²SCAN", "starting_structure": "a calculated one from the Alexandria database"}, "ground_state": {"method": "r²SCAN", "program": "our DFT code", "energy_above_hull_meV_per_atom": 85, "magnetic_order": "none"}, "notes_on_the_results": {"notes": ["The remaining notes are on the crystal's structure and ground state.", "The crystal lies 85 meV per atom above another structure of this formula, one built by analogy with a form of SmCo₂P₂, in space group I4/mmm."]}, "run_times": {"this_property": ["Our DFT code, r²SCAN single point with Bader charges (5 atoms, 1,352 k-points): 17 s on 4 vCPUs (Intel Xeon)."]}}